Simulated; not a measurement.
{"formula": "Ca4Zn2In", "space_group": "R-3m", "property": "orbital make-up of the electronic states", "method": {"name": "r²SCAN, with Löwdin's projections of the states", "program": "our DFT code", "known_error": "In our tests on 61 crystals, our DFT code and VASP agreed within 0.05 eV on a centre and 1 point on a share nine times in ten, but another choice of orbitals often changes a share by 10 to 60% of itself, and typically moves a centre by 0.1 eV, or by 0.3 for an early metal's d and 0.7 for a metal's p."}, "notes": ["Our DFT code projects the states on free atoms' orbitals, made orthogonal by Löwdin's method, and our own script averages over energy, so counts and shares are approximate.", "A shell's centre is the mean energy of the middle 80% of its filled states, over all its element's atoms, and its marks are the means around their 10% and 90% points. Its count includes its share of the bonds, so a formally empty shell has one too.", "In our tests against measurement (in arXiv:1505.05245 and arXiv:2007.11150), r²SCAN put the d states of Zn and Cd 1.6 to 3.2 eV too high.", "Energies are from the Fermi level, and states are counted down to −17 eV. A shell may have gaps between its marks, so its centre is a mean and needn't be a level. Weight in a distant band can pull a mark far out, and the centre too.", "Densities of states are of both spins, and are converged to about 5%, except beside narrow peaks and in dips. Those at the Fermi level are averaged over about 0.1 eV, so beside a steep edge they take in its tail.", "The rest of the states lies in shells that aren't named, such as most elements' outer s, or in no orbital, as between the atoms. Most metals' empty p shells aren't projected on, so their neighbours' counts and shares take in part of that weight.", "The empty d shell of Ca is projected on for the shares, and not for the counts.", "The d shell of Ca is wide enough to take in part of the neighbours' states, so its weight at the Fermi level can be too high.", "These states are calculated without spin–orbit coupling, which would split In 5p."], "structure": {"cell": {"a": 5.233, "c": 25.562}, "sites": [["Ca", "6c", 0, 0, 0.1275], ["Ca", "6c", 0, 0, 0.3796], ["Zn", "6c", 0, 0, 0.2529], ["In", "3a", 0, 0, 0]], "relaxed_in": "r²SCAN", "starting_structure": "a calculated one from the Alexandria database"}, "values": {"filled_shells": {"Zn 3d": {"electrons_per_atom": 10.0, "centre_eV": -7.38, "lower_mark_eV": -7.4, "upper_mark_eV": -7.3}, "In 5s": {"electrons_per_atom": 1.7, "centre_eV": -5.37, "lower_mark_eV": -6.8, "upper_mark_eV": -2.8}, "In 5p": {"electrons_per_atom": 3.7, "centre_eV": -1.53, "lower_mark_eV": -4.0, "upper_mark_eV": -0.6}}, "states_at_the_fermi_level_per_eV_per_atom": 0.7, "mean_states_per_eV_per_atom_in_ranges_from_the_fermi_level": {"−1.5 to 0 eV": 0.57, "−0.3 to 0 eV": 0.46, "0 to 0.3 eV": 0.92, "0 to 1.5 eV": 0.69}, "shares_at_the_fermi_level_percent": {"Ca 3d": 59, "In 5p": 4, "In 5s": 1, "the rest": 35}, "states_at_the_fermi_level_per_eV_per_atom_of_its_element": {"Ca 3d": 0.73, "Zn 3d": 0.003, "In 5s": 0.051, "In 5p": 0.2}}, "ground_state": {"method": "r²SCAN", "program": "our DFT code", "energy_above_hull_meV_per_atom": 94, "magnetic_order": "none"}, "notes_on_the_results": {"notes": ["Within 1.5 eV of the Fermi level the density of states, per eV and atom and averaged over about 0.1 eV, is highest (1.13) at −0.95 eV. It stays above half of that from −1.13 to −0.63 eV. Within 1.5 eV of the Fermi level it is lowest (0.35) at −0.35 eV."]}, "run_times": {"this_property": ["Our DFT code, r²SCAN single point with density of states, 2 runs (7 atoms, 8×8×8 k-mesh, 15×15×15 k-mesh for the density of states): 21 to 28 s each on 16 vCPUs (AMD EPYC).", "Of these, the runs added for the analysis of the shells (methods run: r²SCAN) used 5.6 vCPU-minutes.", "Of these, the runs added for the analysis of the Fermi level (methods run: r²SCAN) used 7.5 vCPU-minutes.", "A calculation may also rest on runs that weren't added for it."]}}